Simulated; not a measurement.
{"formula": "MgZnSe2", "space_group": "P-4m2", "property": "a dopant's or impurity's charge states, levels and formation energy", "of": {"defect": "Si on Se's site"}, "series": ["Guests on Se's site in MgZnSe2 (P-4m2)", "Si on Se's site in different crystals"], "results": {"r²SCAN+rVV10": {"method": {"name": "r²SCAN+rVV10 supercell at one k-point, searched from several starting structures in PBEsol, with more supplied afterwards, corrected for its size, and set against HSE06's band edges, with the energies of the states that are stable or nearly so from a larger supercell of 96 atoms", "program": "VASP 6.6.1 for the supercells and the alignment of the band edges, and our DFT code for the host's permittivities, gap in HSE06 and competing phases, with our own scripts for the search, the relaxations and the size correction", "known_error": "As it's run here, against 16 measured levels of s and p elements on a site (12 in Si or Ge), this method was 0.09 eV off on average, or 7% of the gap (34% at worst), where guessing mid-gap is 31% off. That passed our mark. It gave no value for 2 more. The tests of the method as it's run here weren't blind: the calculation, and our rules for which values count, were refined after results on those cases had been seen, though nothing was fitted to them. Formation energies were checked only for 8 interstitial 3d metals in Si, and were 0.43 eV (16%) from measured ones on average, and mostly too low.", "formation_energies": "They are VASP's, all lowered by 0.01 eV, which is our DFT code's difference from it on single points at a charge of 0, each with its own elements. That is because VASP's PAW files here are lighter."}, "values": {"host_band_gap_in_HSE06_eV": 2.94, "stable_charges": [4, 2, 0, -1], "further_charges_may_be_stable": true, "transition_levels": [{"charges": "+4/+2", "above_valence_band_eV": 0.53, "below_conduction_band_eV": 2.42}, {"charges": "+2/0", "above_valence_band_eV": 0.92, "below_conduction_band_eV": 2.02}, {"charges": "0/-1", "above_valence_band_eV": 1.78, "below_conduction_band_eV": 1.16}], "formation_energy_with_fermi_level_at_valence_band_top_eV": {"+4": 0.14, "+3": 0.98, "+2": 1.2, "+1": 2.29, "0": 3.04, "-1": 4.82, "-2": 7.76}, "formation_energy_with_fermi_level_in_mid_gap_eV": 3.04, "growth_for_these_energies": {"favours_the_defect": "most", "chemical_potentials_from_elements_at_0_K_eV": {"Si": 0.0, "Se": -1.66}, "in_equilibrium_with": ["the phases into which the crystal would decompose, in its place", "elemental Si", "elemental Zn", "solid ZnSe from the Materials Project"]}, "unpaired_electrons": {"+4": 0, "+2": 0, "0": null, "-1": 1}, "capture_of_a_carrier": {"charge_before": -1, "captures": "hole", "zero_phonon_line_eV": 1.78, "relaxation_energy_eV": 0.49, "mean_phonon_energy_meV": 26, "huang_rhys_factor": 18.6, "classical_barrier_to_nonradiative_capture_eV": 0.84, "emission_peak_if_radiative_eV": 1.29, "emission_width_at_300_K_eV": 0.39}}, "bader_charges": {"method": "Bader's partition of r²SCAN+rVV10's density in our DFT code, on VASP's structures and spins, in units of e. They are usually much smaller than formal charges.", "by_the_cell's_charge": {"+4": {"guest": 0.88, "atom_that_it_replaces": -1.25, "nearest_neighbours": [{"element": "Mg", "count": 1, "mean_charge": 1.68, "in_the_perfect_crystal": 1.65}, {"element": "Se", "count": 3, "mean_charge": -1.11, "in_the_perfect_crystal": -1.25}]}, "+2": {"guest": 0.45, "atom_that_it_replaces": -1.25, "nearest_neighbours": [{"element": "Mg", "count": 1, "mean_charge": 1.64, "in_the_perfect_crystal": 1.65}, {"element": "Zn", "count": 1, "mean_charge": 0.37, "in_the_perfect_crystal": 0.85}, {"element": "Se", "count": 2, "mean_charge": -1.25, "in_the_perfect_crystal": -1.25}]}, "0": {"guest": -0.78, "atom_that_it_replaces": -1.25, "nearest_neighbours": [{"element": "Mg", "count": 2, "mean_charge": 1.61, "in_the_perfect_crystal": 1.65}, {"element": "Zn", "count": 2, "mean_charge": 0.64, "in_the_perfect_crystal": 0.85}]}, "−1": {"guest": -1.08, "atom_that_it_replaces": -1.25, "nearest_neighbours": [{"element": "Mg", "count": 2, "mean_charge": 1.6, "in_the_perfect_crystal": 1.65}, {"element": "Zn", "count": 2, "mean_charge": 0.56, "in_the_perfect_crystal": 0.85}]}}}, "second_code": {"method": "Our DFT code repeated the stable states in r²SCAN+rVV10 as single points on VASP's structures and spins, with its own PAW files and its own energies of the elements. It then searched each for a lower electronic state, with the spin free and the atoms held. The structures, the band edges, any change in a larger supercell and any hydrogen-like estimate are taken from the first calculation, so those aren't checked.", "levels_above_valence_band": {"(+4/+2)": {"VASP_eV": 0.53, "dft_eV": 0.54, "difference_as_percent_of_the_gap": 0.4}, "(+2/0)": {"VASP_eV": 0.92, "dft_eV": 0.94, "difference_as_percent_of_the_gap": 0.7}, "(0/−1)": {"VASP_eV": 1.78, "dft_eV": 1.79, "difference_as_percent_of_the_gap": 0.3}}, "formation_energy_from_the_elements_in_mid_gap": {"VASP_eV": 4.7, "dft_eV": 4.69, "difference_as_percent": -0.1}, "search_by_charge": {"+4": "It found no state more than 0.05 eV lower.", "+2": "It found no state more than 0.05 eV lower.", "0": "It found no state more than 0.05 eV lower.", "−1": "It found no state more than 0.05 eV lower."}}, "g0w0": {"method": "Our DFT code ran G₀W₀ from r²SCAN, without spin–orbit coupling, on the host's own cell, with a k-mesh of 4×4×3, and on the defect's closed shells, with the supercell's 48 sites and one k-point. A closed shell's quasiparticle gives the level with the atoms held, and our own code corrects that for the cell's size, taking its charge as a point. VASP's energy of the relaxation that follows is added where an electron leaves, and subtracted where one arrives. A level that takes several electrons at once is the mean of its steps. These levels weren't converged in the cell's size or checked against measurements, and a d or f level can depend strongly on the functional from which G₀W₀ starts.", "host's_gap_eV": 3.52, "levels": {"(+4/+2)": {"r²SCAN+rVV10's_level_as_percent_of_HSE06's_gap": 18, "G₀W₀'s_level_above_its_valence_band_eV": 0.74, "as_percent_of_its_gap": 21, "steps": [{"from_charge": 4, "to_charge": 3, "G₀W₀'s_level_with_the_atoms_held_eV": 2.27, "r²SCAN+rVV10's_relaxation_energy_eV": 0.8, "change_in_a_larger_supercell_eV": -0.28}, {"from_charge": 2, "to_charge": 3, "G₀W₀'s_level_with_the_atoms_held_eV": -0.45, "r²SCAN+rVV10's_relaxation_energy_eV": 0.7, "change_in_a_larger_supercell_eV": 0.04}]}}}}, "HSE06": {"method": {"name": "HSE06 supercell at one k-point, with the atoms relaxed from where r²SCAN+rVV10 left them after a search in PBEsol, and from the structures that were supplied afterwards, and corrected for its size, with r²SCAN+rVV10's changes of energy in a larger supercell of 96 atoms", "program": "Our DFT code, after the semilocal runs in VASP 6.6.1, with our own scripts for the search, the relaxations and the size correction", "known_error": "As it's run here, against 18 measured levels of s and p elements on a site (13 in Si or Ge), this method was 0.08 eV off on average, or 9% of the gap (36% at worst), and mostly too high, where guessing mid-gap is 32% off. That passed our mark. The tests of the method as it's run here weren't blind: the calculation, and our rules for which values count, were refined after results on those cases had been seen, though nothing was fitted to them."}, "values": {"host_band_gap_eV": 2.94, "stable_charges": [4, 2, 0, -1, -2], "further_charges_may_be_stable": true, "transition_levels": [{"charges": "+4/+2", "above_valence_band_eV": 0.62, "below_conduction_band_eV": 2.32}, {"charges": "+2/0", "above_valence_band_eV": 1.1, "below_conduction_band_eV": 1.84}, {"charges": "0/-1", "above_valence_band_eV": 1.81, "below_conduction_band_eV": 1.14}, {"charges": "-1/-2", "above_valence_band_eV": 2.94, "below_conduction_band_eV": 0.0}]}}, "DD-RSH-CAM": {"method": {"name": "DD-RSH-CAM supercell at one k-point, with the atoms relaxed from where r²SCAN+rVV10 left them after a search in PBEsol, and from the structures that were supplied afterwards, and corrected for its size, with r²SCAN+rVV10's changes of energy in a larger supercell of 96 atoms", "program": "Our DFT code, after the semilocal runs in VASP 6.6.1, with our own scripts for the search, the relaxations and the size correction", "known_error": "As it's run here, against 16 measured levels of s and p elements on a site (13 in Si or Ge), this method was 0.10 eV off on average, or 10% of the gap (42% at worst), and mostly too high, where guessing mid-gap is 31% off. That passed our mark. It gave no value for 2 more. The tests of the method as it's run here weren't blind: the calculation, and our rules for which values count, were refined after results on those cases had been seen, though nothing was fitted to them."}, "values": {"host_band_gap_eV": 3.75, "stable_charges": [4, 2, 0, -1, -2], "further_charges_may_be_stable": true, "transition_levels": [{"charges": "+4/+2", "above_valence_band_eV": 1.1, "below_conduction_band_eV": 2.65}, {"charges": "+2/0", "above_valence_band_eV": 1.51, "below_conduction_band_eV": 2.24}, {"charges": "0/-1", "above_valence_band_eV": 2.28, "below_conduction_band_eV": 1.47}, {"charges": "-1/-2", "above_valence_band_eV": 3.4, "below_conduction_band_eV": 0.35}]}}}, "agreement": "The functionals r²SCAN+rVV10, HSE06 and DD-RSH-CAM agree that this defect can turn positive (a donor level) or negative (an acceptor level), but not on its charges: in r²SCAN+rVV10 it is stable at a charge of +4, +2, 0 and −1; in HSE06 and DD-RSH-CAM at +4, +2, 0, −1 and −2. A level counts here however deep it is, and needn't dope the crystal. Further charges may be stable in each. Of the levels that can be compared, (+4/+2) differs most: r²SCAN+rVV10, HSE06 and DD-RSH-CAM put it 18%, 21% and 29% of the way up their gaps, and differ by 11% of the gap. These results aren't independent: they share the structures that were supplied, the hybrids otherwise start from r²SCAN+rVV10's structures and spins, or from each other's, and try no other charge, and r²SCAN+rVV10 takes HSE06's band edges.", "formation_energy_from_the_elements_in_mid_gap": {"about": "The guest comes from its element at 0 K, and any atom that it replaces returns to its own, so no compound limits their chemical potentials. The Fermi level is in the middle of HSE06's gap, and each method has its own lowest charge there. The elements have r²SCAN's structures and magnetic orders in each method, but for weak moments and moves worth under 0.05 eV, and any change that r²SCAN found in a larger supercell is added in each, unless the notes on HSE06 say otherwise. Unless it's noted otherwise, the r²SCAN and rev-vdW-DF2 values are VASP's, shifted by our DFT code's difference from it on single points in r²SCAN. The HSE06 value comes from the same code and supercells as its levels, with no dispersion forces. The rev-vdW-DF2 value comes from single points in VASP on r²SCAN's structures and spins, at each charge within 0.5 eV of the lowest in r²SCAN. HSE06's and rev-vdW-DF2's formation energies haven't been checked against measurements.", "r²SCAN+rVV10": {"program": "VASP, shifted towards our DFT code", "charge": 0, "energy_eV": 4.69}, "HSE06": {"program": "our DFT code", "charge": 0, "energy_eV": 4.84, "by_charge_with_fermi_level_at_valence_band_top_eV": {"+4": 1.39, "+2": 2.63, "0": 4.84, "−1": 6.64, "−2": 9.59}}, "rev-vdW-DF2": {"program": "VASP, shifted towards our DFT code", "charge": 0, "energy_eV": 4.36}, "agreement": {"on_the_sign": "they agree", "spread_eV": 0.48, "spread_as_percent_of_the_mean_size": 10}}, "explaining_quantities": {"about": "These are for the first supercell, and the charges that came out stable, except those whose energy is only an estimate. Each functional relaxes from the last one's structure, and stops once it's predicted to gain under 8 meV more (16 in r²SCAN, after its first step), so distances may be a few hundredths of an Å off its own minimum, or still the last one's. One k-point can split bonds that should be equal, by as much as 6% for a soft centre in a narrow gap, and so a splitting of that size doesn't show a real distortion. A guest's move off its site may be false too. Orbitals are Kohn–Sham ones at the supercell's one k-point, which misses the band edges, and count from that functional's own valence-band top with no correction for the cell's charge, so they aren't transition levels. The nearest atoms needn't all be bonded.", "host_band_edges_on_r²SCAN+rVV10's_structure_with_the_mean_potentials_aligned": {"r²SCAN+rVV10": {"valence_band_top_eV": 0.0, "conduction_band_bottom_eV": 2.42}, "HSE06": {"valence_band_top_eV": -0.35, "conduction_band_bottom_eV": 2.6}}, "host_static_permittivity_in_r²SCAN_principal_values": [7.8, 8.1, 8.1], "r²SCAN+rVV10": {"moments_and_shares": "within VASP's atomic spheres", "nearest_atoms_of_the_replaced_atom_Å": {"Zn": [2.46, 2.47], "Mg": [2.55, 2.55]}, "by_charge": {"+4": {"nearest_atoms_Å": {"Se": [2.48, 2.49, 2.52], "Mg": [2.98]}, "guest_off_its_site_Å": 2.12, "largest_move_of_a_host_atom_Å": 2.55, "the_cell's_moment_μB": 0, "highest_filled_orbital": {"eV": -0.21, "percent_on_the_guest": 2}, "lowest_empty_orbital": {"eV": 2.7, "percent_on_the_guest": 29}}, "+2": {"nearest_atoms_Å": {"Zn": [2.28], "Se": [2.41, 2.44], "Mg": [2.75]}, "guest_off_its_site_Å": 1.97, "largest_move_of_a_host_atom_Å": 1.43, "the_cell's_moment_μB": 0, "highest_filled_orbital": {"eV": 0.23, "percent_on_the_guest": 23}, "lowest_empty_orbital": {"eV": 2.55, "percent_on_the_guest": 19}}, "0": {"is_settled": false, "no_atom_moved_in_this_functional": true, "nearest_atoms_Å": {"Zn": [2.37, 2.38], "Mg": [2.71, 2.71]}, "guest_off_its_site_Å": 0.19, "largest_move_of_a_host_atom_Å": 0.17, "the_cell's_moment_μB": 2, "moment_on_the_guest_μB": 0.42, "highest_filled_orbital": {"eV": 0.47, "percent_on_the_guest": 24}, "lowest_empty_orbital": {"eV": 1.46, "percent_on_the_guest": 36}}, "-1": {"no_atom_moved_in_this_functional": true, "nearest_atoms_Å": {"Zn": [2.32, 2.32], "Mg": [2.57, 2.57]}, "guest_off_its_site_Å": 0.13, "largest_move_of_a_host_atom_Å": 0.21, "the_cell's_moment_μB": 1, "moment_on_the_guest_μB": 0.23, "highest_filled_orbital": {"eV": 0.97, "percent_on_the_guest": 32}, "lowest_empty_orbital": {"eV": 2.39, "percent_on_the_guest": 44}}}}, "HSE06": {"moments_and_shares": "Hirshfeld's and Voronoi's, in our DFT code", "nearest_atoms_of_the_replaced_atom_Å": {"Zn": [2.47, 2.47], "Mg": [2.54, 2.54]}, "by_charge": {"+4": {"nearest_atoms_Å": {"Se": [2.46, 2.47, 2.5], "Mg": [2.98]}, "guest_off_its_site_Å": 2.13, "largest_move_of_a_host_atom_Å": 2.56, "the_cell's_moment_μB": 0, "highest_filled_orbital": {"eV": -0.21, "percent_on_the_guest": 16}, "lowest_empty_orbital": {"eV": 3.32, "percent_on_the_guest": 25}}, "+2": {"nearest_atoms_Å": {"Zn": [2.31], "Se": [2.4, 2.42], "Mg": [2.73]}, "guest_off_its_site_Å": 1.96, "largest_move_of_a_host_atom_Å": 1.44, "the_cell's_moment_μB": 0, "highest_filled_orbital": {"eV": 0.3, "percent_on_the_guest": 28}, "lowest_empty_orbital": {"eV": 3.19, "percent_on_the_guest": 16}}, "0": {"nearest_atoms_Å": {"Zn": [2.39, 2.4], "Mg": [2.73, 2.74]}, "guest_off_its_site_Å": 0.2, "largest_move_of_a_host_atom_Å": 0.17, "the_cell's_moment_μB": 2, "moment_on_the_guest_μB": 1.05, "highest_filled_orbital": {"eV": 0.63, "percent_on_the_guest": 33}, "lowest_empty_orbital": {"eV": 2.09, "percent_on_the_guest": 42}}, "-1": {"no_atom_moved_in_this_functional": true, "nearest_atoms_Å": {"Zn": [2.33, 2.33], "Mg": [2.57, 2.57]}, "guest_off_its_site_Å": 0.13, "largest_move_of_a_host_atom_Å": 0.21, "the_cell's_moment_μB": 1, "moment_on_the_guest_μB": 0.55, "highest_filled_orbital": {"eV": 1.06, "percent_on_the_guest": 37}, "lowest_empty_orbital": {"eV": 2.9, "percent_on_the_guest": 45}}, "-2": {"nearest_atoms_Å": {"Zn": [2.3, 2.3], "Mg": [2.45, 2.45]}, "guest_off_its_site_Å": 0.09, "largest_move_of_a_host_atom_Å": 0.23, "the_cell's_moment_μB": 0, "highest_filled_orbital": {"eV": 2.0, "percent_on_the_guest": 43}, "lowest_empty_orbital": {"eV": 4.15, "percent_on_the_guest": 1}}}}, "DD-RSH-CAM": {"moments_and_shares": "Hirshfeld's and Voronoi's, in our DFT code", "nearest_atoms_of_the_replaced_atom_Å": {"Zn": [2.48, 2.48], "Mg": [2.54, 2.54]}, "by_charge": {"+4": {"nearest_atoms_Å": {"Se": [2.45, 2.46, 2.48], "Mg": [2.95]}, "guest_off_its_site_Å": 2.15, "largest_move_of_a_host_atom_Å": 2.55, "the_cell's_moment_μB": 0, "highest_filled_orbital": {"eV": -0.1, "percent_on_the_guest": 28}, "lowest_empty_orbital": {"eV": 4.05, "percent_on_the_guest": 23}}, "+2": {"nearest_atoms_Å": {"Zn": [2.34], "Se": [2.38, 2.42], "Mg": [2.73]}, "guest_off_its_site_Å": 1.96, "largest_move_of_a_host_atom_Å": 1.46, "the_cell's_moment_μB": 0, "highest_filled_orbital": {"eV": 0.47, "percent_on_the_guest": 30}, "lowest_empty_orbital": {"eV": 3.89, "percent_on_the_guest": 16}}, "0": {"nearest_atoms_Å": {"Zn": [2.42, 2.43], "Mg": [2.73, 2.74]}, "guest_off_its_site_Å": 0.2, "largest_move_of_a_host_atom_Å": 0.18, "the_cell's_moment_μB": 2, "moment_on_the_guest_μB": 1.08, "highest_filled_orbital": {"eV": 0.83, "percent_on_the_guest": 37}, "lowest_empty_orbital": {"eV": 2.85, "percent_on_the_guest": 43}}, "-1": {"nearest_atoms_Å": {"Zn": [2.36, 2.36], "Mg": [2.57, 2.57]}, "guest_off_its_site_Å": 0.13, "largest_move_of_a_host_atom_Å": 0.2, "the_cell's_moment_μB": 1, "moment_on_the_guest_μB": 0.56, "highest_filled_orbital": {"eV": 1.29, "percent_on_the_guest": 39}, "lowest_empty_orbital": {"eV": 3.62, "percent_on_the_guest": 45}}, "-2": {"nearest_atoms_Å": {"Zn": [2.32, 2.32], "Mg": [2.45, 2.45]}, "guest_off_its_site_Å": 0.09, "largest_move_of_a_host_atom_Å": 0.21, "the_cell's_moment_μB": 0, "highest_filled_orbital": {"eV": 2.19, "percent_on_the_guest": 44}, "lowest_empty_orbital": {"eV": 4.96, "percent_on_the_guest": 1}}}}}, "structure": {"host": {"relaxed_in": "r²SCAN+rVV10", "relaxed_by": "our DFT code", "cell": {"a": 4.081, "c": 5.816}, "sites": [["Mg", "1a", 0, 0, 0], ["Zn", "1c", 0.5, 0.5, 0.5], ["Se", "2g", 0, 0.5, 0.2628]], "starting_structure": "an ordered model of a disordered alloy, made by putting other elements into a structure from the Materials Project or the Crystallography Open Database and relaxing it with the learned potential PET-OMat"}, "defect_in_r²SCAN+rVV10": {"supercell_vectors_Å": [[-4.081, -8.161, -5.816], [4.081, -8.161, 5.816], [-8.161, 4.081, 5.816]], "the_16_nearest_atoms_from_the_guest_by_charge_Å": {"+4": [["Se", -1.85, 0.51, -1.57], ["Se", 1.87, 0.45, -1.58], ["Se", 0.01, 2.23, 1.18], ["Mg", 0.06, 2.49, -1.64], ["Mg", -0.06, -3.74, -0.43], ["Zn", -1.95, -1.6, -3.03], ["Zn", 2.01, -1.66, -3.07], ["Mg", -4.06, 0.48, -0.09], ["Mg", 4.1, 0.44, -0.15], ["Zn", 2.1, 2.4, 2.66], ["Zn", -2.1, 2.43, 2.7], ["Zn", -2.5, -1.62, 3.02], ["Zn", 2.59, -1.61, 3.11], ["Se", 2.1, -3.66, -1.67], ["Se", -1.99, 0.43, 4.1], ["Se", -4.11, -1.63, 1.3]], "+2": [["Zn", -0.38, 1.95, 1.12], ["Se", 2.28, 0.59, -0.53], ["Se", 0.28, -1.22, 2.09], ["Mg", -1.43, -1.37, -1.92], ["Mg", 2.39, -1.41, -2.14], ["Zn", 0.27, -3.39, 0.9], ["Se", -1.81, -3.33, -0.36], ["Se", 0.38, -1.37, -3.69], ["Mg", 2.31, 2.71, -2.01], ["Se", 2.29, -3.38, -0.52], ["Mg", -1.7, 3.17, -2.23], ["Mg", -1.77, -1.25, 3.71], ["Se", 0.19, 3.44, 2.74], ["Zn", 4.25, 0.69, 1.08], ["Se", 0.32, 2.68, -3.58], ["Zn", -4.38, 0.67, 1.14]], "0, not settled": [["Zn", 2.1, 0.0, 1.09], ["Zn", -2.14, 0.0, 1.04], ["Mg", -0.04, -2.08, -1.75], ["Mg", -0.03, 2.07, -1.76], ["Se", -2.07, -2.03, 2.54], ["Se", -2.08, 2.01, 2.54], ["Se", 2.06, 2.02, 2.58], ["Se", 2.07, -2.03, 2.58], ["Se", -0.03, 4.05, -0.17], ["Se", 0.01, -4.06, -0.17], ["Se", 4.17, -0.01, -0.2], ["Se", -4.22, 0.0, -0.22], ["Se", 2.02, -2.03, -3.23], ["Se", 2.03, 2.03, -3.24], ["Se", -2.07, 2.03, -3.25], ["Se", -2.08, -2.04, -3.24]], "-1": [["Zn", -1.97, 0.01, 1.23], ["Zn", 1.97, 0.0, 1.24], ["Mg", -0.01, 1.86, -1.77], ["Mg", -0.03, -1.88, -1.76], ["Se", -0.01, 3.94, -0.17], ["Se", 0.01, -3.95, -0.16], ["Se", -2.07, -2.06, 2.69], ["Se", 2.08, 2.06, 2.7], ["Se", 2.1, -2.05, 2.7], ["Se", -2.1, 2.06, 2.7], ["Se", -4.11, -0.02, -0.1], ["Se", 4.11, 0.02, -0.06], ["Se", 2.05, -2.06, -3.21], ["Se", 2.08, 2.04, -3.22], ["Se", -2.08, 2.05, -3.24], ["Se", -2.1, -2.07, -3.23]]}}}, "notes": {"on all the methods": ["Charges from +4 to −2 were calculated, in a supercell of 48 atoms whose images lie 10.8 Å apart. There, at one mean-value k-point, away from Γ, VASP relaxed 113 defect structures with PBEsol, and then, with r²SCAN+rVV10, the best at each charge that the defect held. A relaxation stops, often at its first step in the second functional, once it is predicted to gain under 4 meV more in the first or 8 meV in the second (16 after its first step), and that gain is counted. One that runs out of steps may have up to 50 meV left. The size correction (after Kumagai and Oba) uses a static permittivity of 7.8 to 8.1 by axis. Of the structures in PBEsol, 56 began from random distortions, at charges of +4, +2, +1, 0, −1 and −2, and one of these came to no usable end. Where PBEsol left other forms near the best there, the lowest few were relaxed in r²SCAN+rVV10 too. Last, nine in PBEsol began from the best structure of a nearby charge. That stage, with its finds carried to nearby charges, lowered the first supercell's own state by 0.35 eV at +3, 0.25 eV at +2 and 0.21 eV at 0. Since the first supercell's size can decide between close structures, two more of them, at a charge of +4, were relaxed in r²SCAN+rVV10 in a larger one too. No clearly lower state came of that. After all that, two more structures were supplied, since earlier runs suggested a lower state or a further stable charge. At +4 there was one that this study's own search had found and set aside, since atoms that it pushes outwards end in the far half of the first supercell. At +3 there was one that we had relaxed in PBEsol from a form that this study's own search had set aside. Each was relaxed in r²SCAN+rVV10 in the first supercell and, if it was sound there, in the larger one, which decides. That lowered r²SCAN+rVV10's own state by 0.12 eV at +4. At +3 it gave no clearly lower state that is counted in r²SCAN+rVV10. A form that had been set aside was also relaxed in PBEsol at any nearby charges that the defect held, and was supplied there only if it then seemed likely to win. At +4 one Mg that has left its site ends 5.0 Å from the defect's centre in the first supercell. Such a form may be two defects that would part further in a crystal, and the size correction takes its charge as one point, so its energy is less sure than usual.", "No charge more positive than +4 was calculated, though it may reach one, so a level may be missing, and the formation energy too high.", "At a charge of +2 and +4 it has moved so far that it is really an interstitial beside a vacancy.", "Only the nearest neighbours are listed, so longer bonds may be left out.", "Every value leaves out spin–orbit coupling, which in r²SCAN+rVV10 narrows the host's gap by 0.12 eV (5%).", "The host was relaxed with its symmetry kept. On a coarser k-mesh that both codes took, VASP's gap with the supercell's PAW files differs from our DFT code's in HSE06 by −0.015 eV (−0.5%), and in DD-RSH-CAM by −0.023 eV (−0.6%).", "DD-RSH-CAM's share of exact exchange comes from the electronic permittivity in r²SCAN, and wasn't made self-consistent. Fitted to the screening in the random-phase approximation on r²SCAN's bands, its inverse range is 1.19 Å⁻¹.", "The search can still miss a lower structure. In 91 settled defects of a random sample, twelve further random starting structures at each charge that they held lowered the least energy at some Fermi level by over 0.1 eV in 11, in r²SCAN's first supercell. The median of those falls was 0.4 eV (17% of the gap), and the largest 1.9 eV. Counting unstable charges too, 27 of 424 states fell by over 0.1 eV. This record's values include no such further random structures.", "At a charge of +3, +2 and 0, the stage with random starts replaced the search's earlier state, for a gain of under 0.5 eV. That earlier state didn't go on to any larger supercell or hybrid, where it could be the lower. ", "To scale any error here, 0.1 eV is 3.4% of this crystal's gap in HSE06. The tests and other runs of ours that the methods' notes cite mostly used earlier builds of the programs."], "on r²SCAN+rVV10": ["Aligned by the mean electrostatic potential, HSE06's valence-band top lies 0.35 eV below r²SCAN+rVV10's, and its conduction-band bottom 0.18 eV above r²SCAN+rVV10's, whose gap is 2.42 eV with the supercell's settings. Unless it is said below, a deep level stays put while those edges move, so its depth changes by that edge's shift.", "With r²SCAN+rVV10, VASP also relaxed the states that are stable or nearly so in a larger supercell, of 96 atoms whose images lie 14.2 Å apart, and corrected them likewise. That changed their energies by +0.34 eV at +4, +0.06 eV at +3, +0.10 eV at +2, +0.07 eV at +1, −0.03 eV at 0, +0.04 eV at −1 and −0.04 eV at −2. The results include those changes, while the structures and the relaxation that follows a capture are the first cell's. Any other charge takes the change of the nearest one that was repeated. Counting from the valence-band top, the first cell alone gave (+4/+2) at 0.65 eV; (+2/0) at 0.98 eV; (0/−1) at 1.71 eV. A still larger cell might move (+4/+2) by up to as much again, either way.", "The level (+4/+2) takes more than one electron at once (negative U), and there the charge +3 lies 0.31 eV higher. The level (+2/0) takes more than one electron at once (negative U), and there the charge +1 lies 0.17 eV higher.", "At a charge of −1, with one unpaired electron and 57% of the atoms' spin on one Si, it has 2 Zn at 2.32 Å and 2 Mg at 2.57 Å, where Se had 2 Zn at 2.46 Å and 2 Mg at 2.55 Å. At a charge of 0, with two unpaired electrons and 51% of the atoms' spin on one Si, it has 2 Zn at 2.37 Å and 2 Mg at 2.71 Å, where Se had 2 Zn at 2.46 Å and 2 Mg at 2.55 Å. At a charge of +2, it has 1 Zn at 2.28 Å, 2 Se at 2.43 Å and 1 Mg at 2.75 Å, where Se had 2 Zn at 2.46 Å and 2 Mg at 2.55 Å (of which 1 Mg is now 4.23 Å away and 1 Zn is now 4.57 Å away), and lies 2.0 Å off the site, and one Zn atom has moved 1.4 Å off its site. At a charge of +4, it has 3 Se at 2.48 to 2.52 Å and 1 Mg at 2.98 Å, where Se had 2 Zn at 2.46 Å and 2 Mg at 2.55 Å (of which 1 Mg is now 3.76 Å away and 2 Zn are now 4.24 to 4.36 Å away), and lies 2.1 Å off the site, and one Mg atom has moved 2.5 Å away from the defect's site.", "These energies put the crystal 29 meV per atom above its competing phases of other formulas, which is within the functional's error, so it is taken as level with them, which narrows the chemical potentials' range or fixes them.", "At a charge of −1 the defect can capture a hole from the valence-band top, which frees 1.78 eV. The atoms then move, by 4.2 amu^½ Å in mass-weighted distance, and give 0.49 eV to phonons, so the emission peaks at 1.29 eV. Of that relaxation, 0.12 eV is the correction for the cell's size, mostly for the ions' polarisation beyond it. The motion and its forces are only those within the cell. By the forces that set off that motion, the phonons' mean energy is 26 meV, and so the Huang–Rhys factor is 19. That makes the band 0.27 eV wide at half its height in the cold, and 0.39 eV at 300 K. The two states' parabolas cross 0.84 eV up, which is the classical barrier to capture without light. Any error in HSE06's gap passes into these energies. Stiff modes rule the phonons' mean energy, so the Huang–Rhys factor is a lower bound. In our tests of an earlier version of this method in GaN, emission peaks were 0.15 to 0.9 eV too low, or 4 to 26% of its gap.", "The spin isn't settled, since in the first supercell, with no unpaired electrons the charge of 0 lies only about 0.14 eV higher than with two.", "The size correction reaches 2.7 eV in the first supercell, so the energy at a charge of +4 and +3 is less sure. HSE06 often makes so wide a gap too narrow, by a few tenths of an eV or, in the widest, by over 2 eV, so levels may lie further from one edge or both than is given, and one just inside the true gap may be missed. The edges' error also passes into the formation energies of charged states, and of those with a shallow or localised carrier.", "The chemical potentials rest on energies at 0 K in r²SCAN+rVV10, by our DFT code, of the elements, the host and any competing phases, each relaxed within its symmetry and searched for lower magnetic states in small cells. Those phases were picked from lists of known and predicted crystals by earlier calculations and learned potentials' estimates, so one may have been missed. Unmeasured cells that seem to be only the host with a little of the guest weren't counted."], "on HSE06": ["Our DFT code then relaxed the perfect cell and ten of the defect's structures in HSE06, on the same lattice but without dispersion forces. The perfect cell's atoms moved by up to 0.01 Å, which gained 0.00 eV, and the defect's structures were given the same moves beforehand. The valence-band top and the gap of 2.94 eV are HSE06's by our DFT code for the crystal's own cell, whose atoms were relaxed likewise, but on a k-mesh and with its symmetry kept. That hardly changed the gap.", "At each structure's end our DFT code searched for a lower electronic state, with the net spin free. The atoms were held in that search, so it can miss a state that is lower only once they have moved. For the states that count it found none more than 0.03 eV lower.", "Last, this hybrid relaxed the defect straight from each supplied structure. At +4 and +3 that gave the state that counts, whose gain on relaxing is from there.", "With r²SCAN+rVV10, VASP also relaxed the states that are stable or nearly so in a larger supercell, of 96 atoms whose images lie 14.2 Å apart, and corrected them likewise. That changed their energies by +0.34 eV at +4, +0.06 eV at +3, +0.10 eV at +2, +0.07 eV at +1, −0.03 eV at 0, +0.04 eV at −1 and −0.04 eV at −2. HSE06 wasn't run in that cell, and its energies at those charges are given the same changes. A still larger cell might move a level by up to as much again, either way. Any other charge takes the change of the nearest one that was repeated. But the hybrid's state takes +0.29 eV at +3 instead, which is r²SCAN+rVV10's change for another of its structures or spins.", "As the Fermi level rises through the gap, the defect's charge goes from +4 to +2, then 0, then −1, then −2. (+4/+2) lies 0.62 eV above the valence-band top and 2.32 eV below the conduction-band bottom. It takes more than one electron at once (negative U), and there the charge +3 lies 0.31 eV higher. (+2/0) lies 1.10 eV above the valence-band top and 1.84 eV below the conduction-band bottom. It takes more than one electron at once (negative U), and there the charge +1 lies 0.21 eV higher. (0/−1) lies 1.81 eV above the valence-band top and 1.14 eV below the conduction-band bottom. (−1/−2) lies 2.94 eV above the valence-band top and 0.00 eV below the conduction-band bottom.", "Counting from the valence-band top, the study from r²SCAN+rVV10's energies, in the same gap, has (+4/+2) at 0.53 eV; (+2/0) at 0.92 eV; (0/−1) at 1.78 eV.", "At a charge of −2, it has 2 Zn at 2.30 Å and 2 Mg at 2.45 Å, where Se had 2 Zn at 2.47 Å and 2 Mg at 2.55 Å. At a charge of −1, with one unpaired electron and 55% of the atoms' spin on one Si, it has 2 Zn at 2.33 Å and 2 Mg at 2.57 Å, where Se had 2 Zn at 2.47 Å and 2 Mg at 2.55 Å. At a charge of 0, with two unpaired electrons and 53% of the atoms' spin on one Si, it has 2 Zn at 2.39 Å and 2 Mg at 2.73 Å, where Se had 2 Zn at 2.47 Å and 2 Mg at 2.55 Å. At a charge of +2, it has 1 Zn at 2.31 Å, 2 Se at 2.40 to 2.42 Å and 1 Mg at 2.73 Å, where Se had 2 Zn at 2.47 Å and 2 Mg at 2.55 Å (of which 1 Mg is now 4.24 Å away and 1 Zn is now 4.57 Å away), and lies 2.0 Å off the site, and one Zn atom has moved 1.4 Å off its site. At a charge of +4, it has 3 Se at 2.46 to 2.50 Å and 1 Mg at 2.98 Å, where Se had 2 Zn at 2.47 Å and 2 Mg at 2.55 Å (of which 1 Mg is now 3.78 Å away and 2 Zn are now 4.24 to 4.36 Å away), and lies 2.1 Å off the site, and one Mg atom has moved 2.6 Å away from the defect's site.", "The defect's own relaxation in HSE06 gained 0.01 eV at +4, 0.02 eV at +3, 0.01 eV at +2, 0.01 eV at +1, 0.01 eV at 0, 0.00 eV at −1 and 0.00 eV at −2.", "The following capture's numbers are only for information, and aren't settled, since one of its two states isn't counted as stable. At a charge of +2 the defect can capture an electron from the conduction-band bottom, which frees 1.63 eV. The atoms then rearrange, by 22.3 amu^½ Å in mass-weighted distance, and give 1.24 eV to phonons, so the emission peaks at 0.38 eV. Of that relaxation, 0.13 eV is the correction for the cell's size, mostly for the ions' polarisation beyond it. The motion and its forces are only those within the cell. An atom moves by 1.5 Å or more, even to the nearest copy of the final structure. Any error in HSE06's gap passes into these energies. So this capture's relaxation probably includes a step from one well to another, which one pair of parabolas doesn't describe, and no phonon energy, Huang–Rhys factor, barrier or width is given. This capture is at the level (+2/+1), 1.31 eV above the valence-band top and 1.63 eV below the conduction-band bottom. That isn't among the levels above, since the state at a charge of +1 misses being stable by 0.21 eV where it comes nearest. In that state, with one unpaired electron and 47% of the atoms' spin on one Si, it has 2 Zn at 2.40 to 2.45 Å, 1 Se at 2.49 Å and 1 Mg at 2.78 Å, where Se had 2 Zn at 2.47 Å and 2 Mg at 2.55 Å (of which 1 Mg is now 3.25 Å away), and lies 0.8 Å off the site, and one Se atom has moved 0.9 Å towards the defect's site.", "That near the conduction-band bottom, and at so high a charge, (−1/−2) may not lie in the gap at all, given the error of the correction for the cell's size.", "HSE06 often makes so wide a gap too narrow, by a few tenths of an eV or, in the widest, by over 2 eV, so levels may lie further from one edge or both than is given, and one just inside the true gap may be missed."], "on DD-RSH-CAM": ["Our DFT code then relaxed the perfect cell and ten of the defect's structures in DD-RSH-CAM, on the same lattice but without dispersion forces. The perfect cell's atoms moved by up to 0.02 Å, which gained 0.04 eV, and the defect's structures were given the same moves beforehand. The valence-band top and the gap of 3.75 eV are DD-RSH-CAM's by our DFT code for the crystal's own cell, whose atoms were relaxed likewise, but on a k-mesh and with its symmetry kept. That widened the gap by 0.01 eV. DD-RSH-CAM's share of exact exchange falls from 100% at short range to 19% at long range, which is the inverse of the crystal's electronic permittivity, and is half way between at 0.4 Å.", "At each structure's end our DFT code searched for a lower electronic state, with the net spin free. The atoms were held in that search, so it can miss a state that is lower only once they have moved. For the states that count it found none more than 0.03 eV lower.", "Last, this hybrid relaxed the defect straight from each supplied structure. At +4 and +3 that gave the state that counts, whose gain on relaxing is from there.", "With r²SCAN+rVV10, VASP also relaxed the states that are stable or nearly so in a larger supercell, of 96 atoms whose images lie 14.2 Å apart, and corrected them likewise. That changed their energies by +0.34 eV at +4, +0.06 eV at +3, +0.10 eV at +2, +0.07 eV at +1, −0.03 eV at 0, +0.04 eV at −1 and −0.04 eV at −2. DD-RSH-CAM wasn't run in that cell, and its energies at those charges are given the same changes. A still larger cell might move a level by up to as much again, either way. Any other charge takes the change of the nearest one that was repeated. But the hybrid's state takes +0.29 eV at +3 instead, which is r²SCAN+rVV10's change for another of its structures or spins.", "As the Fermi level rises through the gap, the defect's charge goes from +4 to +2, then 0, then −1, then −2. (+4/+2) lies 1.10 eV above the valence-band top and 2.65 eV below the conduction-band bottom. It takes more than one electron at once (negative U), and there the charge +3 lies 0.26 eV higher. (+2/0) lies 1.51 eV above the valence-band top and 2.24 eV below the conduction-band bottom. It takes more than one electron at once (negative U), and there the charge +1 lies 0.22 eV higher. (0/−1) lies 2.28 eV above the valence-band top and 1.47 eV below the conduction-band bottom. (−1/−2) lies 3.40 eV above the valence-band top and 0.35 eV below the conduction-band bottom.", "Counting from the valence-band top, the study from r²SCAN+rVV10's energies, in HSE06's gap of 2.9 eV, has (+4/+2) at 0.53 eV; (+2/0) at 0.92 eV; (0/−1) at 1.78 eV. That puts (+4/+2) 2.41 eV, (+2/0) 2.02 eV and (0/−1) 1.16 eV below HSE06's conduction-band bottom.", "At a charge of −2, it has 2 Zn at 2.32 Å and 2 Mg at 2.45 Å, where Se had 2 Zn at 2.47 Å and 2 Mg at 2.54 Å. At a charge of −1, with one unpaired electron and 56% of the atoms' spin on one Si, it has 2 Zn at 2.36 Å and 2 Mg at 2.57 Å, where Se had 2 Zn at 2.47 Å and 2 Mg at 2.54 Å. At a charge of 0, with two unpaired electrons and 54% of the atoms' spin on one Si, it has 2 Zn at 2.42 Å and 2 Mg at 2.73 Å, where Se had 2 Zn at 2.47 Å and 2 Mg at 2.54 Å. At a charge of +2, it has 1 Zn at 2.34 Å, 2 Se at 2.38 to 2.42 Å and 1 Mg at 2.73 Å, where Se had 2 Zn at 2.47 Å and 2 Mg at 2.54 Å (of which 1 Mg is now 4.24 Å away and 1 Zn is now 4.56 Å away), and lies 2.0 Å off the site, and one Zn atom has moved 1.5 Å off its site. At a charge of +4, it has 3 Se at 2.45 to 2.48 Å and 1 Mg at 2.95 Å, where Se had 2 Zn at 2.47 Å and 2 Mg at 2.54 Å (of which 1 Mg is now 3.82 Å away and 2 Zn are now 4.24 to 4.37 Å away), and lies 2.2 Å off the site, and one Mg atom has moved 2.6 Å away from the defect's site.", "The defect's own relaxation in DD-RSH-CAM gained 0.04 eV at +4, 0.05 eV at +3, 0.03 eV at +2, 0.03 eV at +1, 0.02 eV at 0, 0.01 eV at −1 and 0.01 eV at −2.", "The following capture's numbers are only for information, and aren't settled, since one of its two states isn't counted as stable. At a charge of +2 the defect can capture an electron from the conduction-band bottom, which frees 2.02 eV. The atoms then rearrange, by 22.5 amu^½ Å in mass-weighted distance, and give 1.31 eV to phonons, so the emission peaks at 0.72 eV. Of that relaxation, 0.13 eV is the correction for the cell's size, mostly for the ions' polarisation beyond it. The motion and its forces are only those within the cell. An atom moves by 1.5 Å or more, even to the nearest copy of the final structure. Any error in DD-RSH-CAM's gap passes into these energies. So this capture's relaxation probably includes a step from one well to another, which one pair of parabolas doesn't describe, and no phonon energy, Huang–Rhys factor, barrier or width is given. This capture is at the level (+2/+1), 1.73 eV above the valence-band top and 2.02 eV below the conduction-band bottom. That isn't among the levels above, since the state at a charge of +1 misses being stable by 0.22 eV where it comes nearest. In that state, with one unpaired electron and 49% of the atoms' spin on one Si, it has 2 Zn at 2.43 to 2.48 Å, 1 Se at 2.48 Å and 1 Mg at 2.78 Å, where Se had 2 Zn at 2.47 Å and 2 Mg at 2.54 Å (of which 1 Mg is now 3.26 Å away), and lies 0.8 Å off the site, and one Se atom has moved 0.9 Å towards the defect's site."]}, "run_times": ["HSE06 single point, with a search for lower states, in our DFT code, 2 runs (48 atoms): 129 to 348 s each on 8 vCPUs (AMD EPYC, Intel Xeon).", "HSE06 relaxation, with a search for lower states, in our DFT code, 12 runs (48 atoms): 86 to 1,284 s each on 8 vCPUs (AMD EPYC, Intel Xeon).", "HSE06 band edges of the host in our DFT code (4 atoms): 5 s on 16 vCPUs (AMD EPYC).", "HSE06 relaxation of the host's own cell in our DFT code (4 atoms): 27 s on 8 vCPUs (Intel Xeon).", "HSE06 band edges of the host in our DFT code (4 atoms): 19 s on 8 vCPUs (Intel Xeon).", "DD-RSH-CAM single point, with a search for lower states, in our DFT code, 2 runs (48 atoms): 221 to 223 s each on 8 vCPUs (AMD EPYC).", "DD-RSH-CAM relaxation, with a search for lower states, in our DFT code, 12 runs (48 atoms): 173 to 596 s each on 8 vCPUs (AMD EPYC, Intel Xeon).", "DD-RSH-CAM band edges of the host in our DFT code (4 atoms): 6 s on 16 vCPUs (AMD EPYC).", "DD-RSH-CAM relaxation of the host's own cell in our DFT code (4 atoms): 16 s on 8 vCPUs (Intel Xeon).", "DD-RSH-CAM band edges of the host in our DFT code (4 atoms): 14 s on 8 vCPUs (Intel Xeon).", "HSE06 single point of a reference in our DFT code, 2 runs (2 to 3 atoms): 7 to 17 s each on 8 vCPUs (AMD EPYC).", "r²SCAN+rVV10 single point, with a search for lower states, in our DFT code, 5 runs (48 atoms): 39 to 100 s each on 8 vCPUs (AMD EPYC).", "r²SCAN+rVV10 single point of a reference in our DFT code, 2 runs (2 to 3 atoms): 3 s each on 8 vCPUs (AMD EPYC).", "G₀W₀ of the host in our DFT code (4 atoms): 22 s on 16 vCPUs (Intel Xeon).", "G₀W₀ of a doped supercell in our DFT code, 2 runs (48 atoms): 57 to 636 s each on 16 vCPUs (Intel Xeon)."]}